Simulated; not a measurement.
{"formula": "La6PdGe2", "space_group": "P-62m", "property": "Bader charges", "method": {"name": "r²SCAN, with Bader's analysis of the density", "program": "our DFT code", "known_error": "In our tests on over 100 crystals, our DFT code's and VASP's mean charges of an element differed by 0.01 e in the median, and by about 0.3 e at most, in perchlorates, where our DFT code's match a calculation with all the electrons."}, "notes": ["Sites are numbered by element in the order of the structure's list, and are given only where an element's atoms differ by 0.05 e or more.", "A Bader charge is not an oxidation state: in a salt it's usually smaller, and in an alloy it also counts how the atoms share the space.", "Our own script averages the atoms' charges, and gives any maximum of the density on a bond between two like atoms of a non-metal or metalloid to those atoms.", "Electrons between the atoms, as in an electride, count as an atom's unless the density has a maximum there."], "caution": "The crystal's structure or ground state is in some doubt; see the notes after the results.", "structure": {"cell": {"a": 8.243, "c": 4.49}, "sites": [["La", "3f", 0.4313, 0, 0], ["La", "3g", 0.7521, 0, 0.5], ["Pd", "1a", 0, 0, 0], ["Ge", "2d", "1/3", "2/3", 0.5]], "relaxed_in": "r²SCAN", "starting_structure": "a calculated one from the Alexandria database"}, "values": {"mean_charges_e": {"La": 0.96, "Pd": -1.96, "Ge": -1.89}, "charges_of_unlike_sites_e": {"La1": 1.05, "La2": 0.87}, "mean_basin_volumes_Å3": {"La": 27.3, "Pd": 32.0, "Ge": 34.2}}, "ground_state": {"method": "r²SCAN", "program": "our DFT code", "energy_above_hull_meV_per_atom": 47, "magnetic_order": "ferromagnetic", "kind_of_order_is_decided_in_this_method": false}, "notes_on_the_results": {"notes": ["The remaining notes are on the crystal's structure and ground state.", "The magnetic order is undecided, since the lowest states are too close to rank with confidence. DFT often gives a metal weak moments that the real one lacks, so this one's may not be real."]}, "run_times": {"this_property": ["Our DFT code, r²SCAN single point with Bader charges (9 atoms, 396 k-points, spin-polarised): 2.6 min on 4 vCPUs (AMD EPYC)."]}}